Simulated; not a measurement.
{"formula": "Ca2ScMoO6", "space_group": "P2_1/c", "property": "electronic permittivity and Born charges", "method": {"name": "HSE06 perturbation theory, with the ions held, on the structure from r²SCAN+U (U = 2.7 eV on Mo), in its magnetic order", "program": "dft", "known_error": "In our tests of HSE06 on 15 magnetic insulators, beside four in which it gave no value or didn't finish, the electronic permittivity was typically 6% from the measured one, and no crystal's mean error was much over 10%, except in two compounds of Eu, whose values were 20 and 51% too high, but no tested crystal had a moment on a 4d or 5d metal."}, "notes": ["The indices and the reflectance, at normal incidence, hold well below the gap and above the vibrations, and the polarisability is by Clausius and Mossotti's relation. A single permittivity is a mean over directions, and the single index and the reflectance follow from the mean electronic permittivity. The principal indices are listed lowest first, and the birefringence is their spread.", "Tensors have x along a and y in the plane of a and b, and a Born tensor is that of the atom at its site's listed position, with a row for each direction of the field. An element's sites are numbered in the structure's order.", "The structure's stability wasn't tested in HSE06.", "The remaining notes are on the crystal's structure and ground state.", "The gap in r²SCAN+U may be too narrow, but a U on Mo or W can also open a gap in a crystal that is really a metal.", "r²SCAN+U can choose the wrong magnetic order, or give one to a crystal that really has none.", "A U can give moments to a compound with one d electron that really has none, as it does the metal SrVO₃, and VO₂, whose ions really pair."], "caution": "Some of these results are doubtful; see the notes after them.", "values": {"electronic_permittivity": 4.69, "refractive_index": 2.17, "principal_refractive_indices": [2.15, 2.159, 2.187], "birefringence": 0.037, "reflectance_below_the_gap": 0.136, "electronic_polarisability_Å3_per_formula_unit": 15.9, "electronic_permittivity_tensor": [[4.67, 0, 0.07], [0, 4.66, 0], [0.07, 0, 4.74]], "born_charges_e": [{"site": "Ca", "mean": 2.41, "tensor": [[2.49, 0.22, 0.1], [0.09, 2.39, 0.05], [-0.05, 0.14, 2.35]]}, {"site": "Sc", "mean": 4.75, "tensor": [[4.74, 0.4, -0.68], [-0.56, 4.7, 0.17], [0.63, 0.39, 4.82]]}, {"site": "Mo", "mean": 6.57, "tensor": [[6.96, -0.15, 0.59], [-0.64, 6.61, -0.3], [-0.14, -0.16, 6.16]]}, {"site": "O1", "mean": -2.74, "tensor": [[-3.52, 1.34, -0.3], [1.44, -2.92, 0.19], [-0.25, 0.11, -1.78]]}, {"site": "O2", "mean": -2.67, "tensor": [[-2.85, -1.18, -0.12], [-1.32, -3.46, -0.28], [-0.25, -0.27, -1.71]]}, {"site": "O3", "mean": -2.66, "tensor": [[-1.97, 0.06, 0.36], [0.2, -1.66, 0.21], [0.3, 0.06, -4.36]]}]}, "structure": {"cell": {"a": 5.444, "b": 5.632, "c": 9.607, "beta": 125.09}, "sites": [["Ca", "4e", 0.2431, 0.0535, 0.7518], ["Sc", "2a", 0, 0, 0], ["Mo", "2d", 0.5, 0, 0.5], ["O", "4e", 0.1685, 0.1877, 0.455], ["O", "4e", 0.2554, 0.7047, 0.4485], ["O", "4e", 0.3497, 0.0333, 0.2554]], "relaxed_in": "r²SCAN+U (U = 2.7 eV on Mo)", "starting_structure": "a calculated one from the Alexandria database"}, "ground_state": {"method": "r²SCAN+U", "program": "dft", "energy_above_hull_meV_per_atom": 0, "magnetic_order": "ferromagnetic", "kind_of_order_is_decided_in_this_method": false}, "notes_on_the_results": {"notes": ["Where the gap without exact exchange is narrow or closed, as it is here, HSE06's electronic permittivity can be far off.", "The remaining notes are on the crystal's structure and ground state.", "The magnetic order is undecided, since the lowest states are too close to rank with confidence.", "The gap depends on the order: in r²SCAN+U and on the same k-points, another state, with opposed spins and no net moment, has a gap that is 0.37 eV wider."]}, "run_times": {"this_property": ["HSE06 single point (20 atoms, 36 k-points, spin-polarised): 5.1 min on 16 vCPUs (Intel Xeon).", "HSE06 DFPT permittivity and Born charges with their ground state (20 atoms, 36 k-points, further k-points of its own for the field's response, spin-polarised): 13 min on 32 vCPUs (Intel Xeon).", "Together these used 8.2 vCPU-hours."]}}